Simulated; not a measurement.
{"formula": "TbYCr2O8", "space_group": "F222", "property": "effective masses", "method": {"name": "r²SCAN+U without spin–orbit coupling or phonons, as the bare bands' conductivity masses, averaged over each edge's carriers at 300 K", "program": "Our DFT code and BoltzTraP2 26.3.1"}, "notes": ["A carrier's mass is the harmonic mean over directions.", "The distance to the next band is the least at one k-point, among the states within 0.1 eV of the edge.", "A density-of-states mass is that of one band with both spins which would hold as many carriers.", "Real 4f levels, which are left out, can lie within the gap, and then take the place of a band edge.", "The moments are held in their order, which a real crystal may have lost at 300 K. Another order, even of nearly the same energy, can halve or double a heavy mass.", "These masses can depend strongly on the U, and with the same U two codes differed by a quarter in one of our tests. Real carriers in such a crystal may hop as small polarons, which are left out.", "Coordinates of k are in the reciprocal axes of the conventional cell.", "The remaining notes are on the crystal's structure and ground state.", "Tb is calculated as trivalent, with its 4f electrons held in the core, so their moment and levels are left out. Its PAW file is pslibrary's, regenerated with an added f projector that was set by agreement with VASP.", "Tb's filled 4f level can really lie above the anions' bands, and narrow the gap greatly.", "r²SCAN+U can choose the wrong magnetic order, or give one to a crystal that really has none.", "With a U, an order of the d orbitals can distort a crystal far more than it really does."], "caution": "Some of these results are doubtful; see the notes after them.", "structure": {"cell": {"a": 6.25, "b": 10.078, "c": 10.081}, "sites": [["Tb", "4a", 0, 0, 0], ["Y", "4d", 0.25, 0.25, 0.75], ["Cr", "4b", 0, 0, 0.5], ["Cr", "4c", 0.25, 0.25, 0.25], ["O", "16k", 0.0762, 0.1564, 0.1614], ["O", "16k", 0.1733, 0.0889, 0.5939]], "relaxed_in": "r²SCAN+U (U = 1 eV on Cr)", "starting_structure": "a calculated one from the Alexandria database"}, "values": {"electron_mass_mₑ": 4.1, "electron_masses_by_direction_mₑ": {"along a": 2.3, "along b": 7.0, "along c": 7.2}, "electron_density_of_states_mass_mₑ": 5.9, "effective_density_of_conduction_states_at_300_K_per_cm3": 3.6e+20, "conduction_bottom_at": "near k = (0, 0.44, 0)", "distance_to_the_next_conduction_band_of_its_spin_eV": 0.23, "distance_to_the_conduction_bottom_of_the_other_spin_eV": 0.65, "hole_mass_mₑ": 5.8, "hole_masses_by_direction_mₑ": {"along a": 3.1, "along b": 10, "along c": 11}, "hole_density_of_states_mass_mₑ": 7.5, "effective_density_of_valence_states_at_300_K_per_cm3": 5.1e+20, "valence_top_at": "near k = (0.44, 0.96, 0)", "distance_to_the_next_valence_band_of_its_spin_eV": 0.01, "distance_to_the_valence_top_of_the_other_spin_eV": 2.1}, "ground_state": {"method": "r²SCAN+U", "program": "our DFT code", "energy_above_hull_meV_per_atom": 0, "magnetic_order_without_4f_moments": "ferromagnetic"}, "notes_on_the_results": {"notes": ["HSE06 puts the conduction bottom at Γ, so the electrons' masses may differ from these.", "The gap of these bands, 0.38 eV, is well under HSE06's, 1.98, but HSE06 can overstate the gaps of such compounds, so either may be the nearer.", "The real crystal may be a metal, without these band edges.", "The remaining notes are on the crystal's structure and ground state.", "The crystal's structure is within 0.1 Å of space group I-4m2.", "The crystal's relaxation began in space group I-4m2 with 12 atoms in the primitive cell, and didn't keep that symmetry.", "In our tests on oxides of tetravalent or pentavalent Cr, so narrow a gap in r²SCAN with a U was typically a quarter of HSE06's. So it may be several times too narrow, though the only one that we could set against measurement was too wide."], "on_the_method": {"known_error": "We have no test on magnets or on bands as narrow as its electrons' and holes', whose masses depend strongly on the functional and the U, and whose real carriers often hop as small polarons."}}, "run_times": {"this_property": ["Our DFT code, r²SCAN+U single point with band energies, 5 runs (12 atoms, 256 k-points, spin-polarised): from 13 s (bands at 64 k-points) to 32 s (bands at 158 k-points) on 16 vCPUs, summing to 2.0 min.", "Our DFT code, r²SCAN+U single point with band energies (12 atoms, 256 k-points, bands at 2 k-points, spin-polarised): 30 s on 4 vCPUs (AMD EPYC).", "BoltzTraP2, band interpolation and Boltzmann transport (12 atoms, 4 bands, 474 irreducible k-points): 5 s on 4 vCPUs (AMD EPYC).", "Together these used 34 vCPU-minutes."]}}